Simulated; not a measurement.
{"formula": "Mn2TeSe3", "space_group": "Pm", "property": "relaxed structure and formation energy", "method": {"name": "r²SCAN+rVV10", "program": "dft", "known_error": "On layered crystals in our tests, it missed measured formation enthalpies by 0.08 eV per atom and volumes by 1.9% on average. Its competing phases and elements may have used any of our builds. Put on one zero, their energies agreed within 0.13 meV per atom in nine of ten, but about one magnetic run in fifty ended in another state."}, "notes": ["A learned potential took the relaxation's first steps, and DFT finished it. No distortion of lower symmetry was looked for, except any that an order of spins or orbitals brings, so the crystal may be unstable against one.", "The values with spin–orbit coupling rest on a further run, with no atom moved and the spins started along c. All the others leave it out.", "The hull is built from a list of measured and predicted phases of these elements, in the same method. Most of those were relaxed by a learned potential and then loosely by DFT, which in a few left the potential's cell as it was.", "In our tests the cohesive energies of 22 transition metals missed by 0.4 eV per atom on average, and a compound carries its elements' errors in proportion.", "The states at the Fermi level are averaged over about 0.1 eV.", "A label such as Mn1 counts that element's sites, in the structure's order.", "Without a U, r²SCAN+rVV10 can turn an insulating sulfide or selenide with moments into a metal, as r²SCAN did GaV₄S₈ in our tests, though most such metals had no gap in HSE06 either.", "r²SCAN+rVV10 can give a metal moments that are too large, or that the real one lacks, and can choose the wrong order.", "r²SCAN's large moments on Mn made several metals' volumes over 5% too large in our tests."], "structure": {"cell": {"a": 6.346, "b": 3.644, "c": 5.757, "beta": 89.88}, "sites": [["Mn", "1a", 0, 0, 0], ["Mn", "1b", 0.4793, 0.5, 0.0057], ["Te", "1a", 0.6567, 0, 0.7233], ["Se", "1a", 0.3244, 0, 0.2478], ["Se", "1b", 0.1588, 0.5, 0.7596], ["Se", "1b", 0.8201, 0.5, 0.2232]], "relaxed_in": "r²SCAN+rVV10", "before_relaxation": {"source": "a calculated one from the Open Quantum Materials Database", "space_group": "Pm", "cell": {"a": 6.177, "b": 3.542, "c": 6.395, "beta": 90.13}, "sites": [["Mn", "1a", 0, 0, 0], ["Mn", "1b", 0.4827, 0.5, 0.0032], ["Te", "1a", 0.6592, 0, 0.7391], ["Se", "1a", 0.3265, 0, 0.2267], ["Se", "1b", 0.1583, 0.5, 0.7751], ["Se", "1b", 0.8228, 0.5, 0.2103]]}}, "values": {"formation_energy_eV_per_atom": -0.611, "energy_above_hull_meV_per_atom": 42, "cohesive_energy_eV_per_atom": 3.53, "band_gap_eV": 0.0, "states_at_fermi_level_per_eV_per_atom": 0.34, "unenhanced_sommerfeld_coefficient_mJ_per_K2_per_mol_of_atoms": 0.8, "density_g_per_cm3": 5.92, "volume_Å3_per_atom": 22.19, "magnetic_order": "ferromagnetic", "kind_of_order_is_decided_in_this_method": true, "net_moment_μB_per_formula_unit": 6.11, "formation_energy_with_spin_orbit_eV_per_atom": -0.613, "band_gap_with_spin_orbit_eV": 0.0, "states_at_fermi_level_with_spin_orbit_per_eV_per_atom": 0.34, "dimensions_of_bonding": 2, "is_polar": true, "nearest_neighbours_Å": {"Mn–Se": 2.48, "Mn–Te": 2.69}, "neighbours": {"Mn1": "5 Se (4 at 2.50 and 1 at 2.51 Å) and 1 Te at 2.70 Å [MnSe₅Te octahedron, angles 86 to 95°]", "Mn2": "4 Se (1 at 2.48, 2 at 2.49 and 1 at 2.50 Å) and 2 Te at 2.69 Å [MnSe₄Te₂ octahedron, angles 85 to 94°]", "Te": "3 Mn (2 at 2.69 and 1 at 2.70 Å)", "Se1": "3 Mn (2 at 2.49 and 1 at 2.51 Å)", "Se2": "3 Mn (1 at 2.48 and 2 at 2.50 Å)", "Se3": "3 Mn at 2.50 Å"}, "shortest_distances_of_other_pairs_Å": {"Mn–Mn": 3.55}, "lowest_mixture_of_other_formulas": [{"formula": "MnSe2", "space_group": "P-3m1", "share_of_atoms": 0.5, "formation_energy_eV_per_atom": -0.685, "structure_is_by_analogy": true}, {"formula": "MnSe", "space_group": "P6_3/mmc", "share_of_atoms": 0.333, "formation_energy_eV_per_atom": -0.93, "structure_is_from": "the Materials Project"}, {"formula": "Te", "share_of_atoms": 0.167}], "energy_above_that_mixture_meV_per_atom": 42}, "notes_on_the_results": {"notes": ["Through its 1 Te and 5 Se, Mn1 shares edges with 6 Mn. Through its 2 Te and 4 Se, Mn2 shares edges with 6 Mn.", "The strongest bonds, judged by their lengths, form layers, and the shortest contact between those is Te–Se at 3.46 Å.", "The formation energy is relative to antiferromagnetic δ-Mn (lower in r²SCAN+rVV10 than its usual form), trigonal Te and trigonal Se.", "The MnSe₂ in the mixture lies 50 meV per atom below a measured form, which is in space group Pa-3 (COD 1010097).", "Another structure of this formula, one from Alexandria in space group P-3m1, lies 2 meV per atom above the crystal, which counts as a tie, and has nearly the same volume."]}, "run_times": {"relaxation_and_ground_state": ["The learned potential PET-OMat, first guess at the structure, which DFT may not use (6 atoms): 8 s on 4 vCPUs (Intel Xeon).", "r²SCAN+rVV10 single point, 9 runs (6 atoms, spin-polarised): from 14 s (72 k-points) to 28 s (224 k-points, light settings) on 4 vCPUs (AMD EPYC), summing to 3.6 min.", "r²SCAN+rVV10 single point, 15 runs (spin-polarised, light settings): from 8 s (6 atoms, 240 k-points) to 26 s (24 atoms, 56 k-points) on 16 vCPUs (AMD EPYC), summing to 3.5 min.", "r²SCAN+rVV10 relaxation, 8 runs (spin-polarised): from 35 s (6 atoms, 294 k-points, 7 steps) to 2.4 min (24 atoms, 192 k-points, 4 steps) on 16 vCPUs (AMD EPYC), summing to 8.6 min.", "r²SCAN+rVV10 single point with band energies (6 atoms, 768 k-points, bands at 452 k-points, spin-polarised): 37 s on 16 vCPUs (AMD EPYC).", "r²SCAN+rVV10 single point with density of states (6 atoms, 160 k-points, 1,280-point k-mesh for the density of states, spin-polarised): 19 s on 16 vCPUs (AMD EPYC).", "r²SCAN+rVV10+SOC single point with density of states (6 atoms, 160 k-points, 1,280-point k-mesh for the density of states): 70 s on 16 vCPUs (AMD EPYC).", "Together these used 4.0 vCPU-hours."]}}